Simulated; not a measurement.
{"formula": "Rb2PtNpO6", "space_group": "I4/mmm", "property": "magnetic ground state among collinear orders", "method": {"name": "r²SCAN", "program": "dft", "known_error": "On compounds of Ce, Yb and the actinides in our tests, it told rightly whether a magnet has a net moment or is an antiferromagnet in 29 of 41, and gave moments to 30 of 43 that have no magnetic order."}, "notes": ["The moments are spins alone, and a site's is that within a sphere whose radius is about 0.4 of its atom's shortest bond.", "A label such as O1 counts that element's sites, in the structure's order.", "The values with spin–orbit coupling rest on a further run, with no atom moved and the spins started along c. All the others leave it out.", "A partly filled 5f shell has several states in r²SCAN, and a calculation can end in one that is up to 0.1 eV per atom above the lowest, with another gap and another ranking of the magnetic orders.", "The moments on neptunium are the spins alone, without the orbital moment, which opposes the spin and is usually as large or larger. The real moments on neptunium, and their order, may be quite different, or they may vanish.", "Without a U, r²SCAN can turn an insulating oxide or halide with moments into a metal.", "The magnetic orders were compared without spin–orbit coupling, which is strong on Pt, and can change which is lowest.", "r²SCAN can give a metal moments that are too large, or that the real one lacks, and can choose the wrong order."], "caution": "Some of these results are doubtful; see the notes after them.", "structure": {"cell": {"a": 5.739, "c": 10.24}, "sites": [["Rb", "4d", 0, 0.5, 0.25], ["Pt", "2a", 0, 0, 0], ["Np", "2b", 0, 0, 0.5], ["O", "4e", 0, 0, 0.3199], ["O", "8h", 0.2372, 0.2372, 0]], "relaxed_in": "r²SCAN", "starting_structure": "a calculated one from the Alexandria database"}, "values": {"magnetic_order": "ferrimagnetic", "kind_of_order_is_decided_in_this_method": true, "net_moment_μB_per_formula_unit": 1.0, "magnetisation_T": 0.069, "site_moments_μB": {"Pt": 0.46, "Np": -0.41, "O1": 0.05, "O2": [0.25, 0.13]}, "spin_polarisation_at_fermi_level_percent": -86, "with_spin_orbit": {"sizes_of_spin_moments_μB": {"Pt": 0.34, "Np": 0.28, "O": {"from": 0.04, "to": 0.19}}, "net_spin_moment_μB_per_formula_unit": 0.76}, "without_it_on_the_same_k_points": {"sizes_of_spin_moments_μB": {"Pt": 0.47, "Np": 0.43, "O": {"from": 0.06, "to": 0.24}}, "net_spin_moment_μB_per_formula_unit": 1.0}, "list_of_orders": [{"order": "the ground state's order (spins opposed in all of the Np–Pt pairs at 4.05 Å, all at 4.07 Å and all at 5.12 Å)", "energy_meV_per_magnetic_atom": 0}, {"order": "spins opposed in all of the Np–Pt pairs at 4.05 Å, all at 4.07 Å and none at 5.12 Å", "energy_meV_per_magnetic_atom": 0.5}, {"order": "spins opposed in none of the Np–Pt pairs at 4.05 Å, all at 4.07 Å and none at 5.12 Å (0.2 μB on Pt and 0.3 μB on Np)", "energy_meV_per_magnetic_atom": 19.9}, {"order": "spins opposed in all of the Np–Pt pairs at 4.05 Å, none at 4.07 Å and none at 5.12 Å (0.3 μB on Pt)", "energy_meV_per_magnetic_atom": 50}]}, "ground_state": {"method": "r²SCAN", "program": "dft", "energy_above_hull_meV_per_atom": 91}, "notes_on_the_results": {"notes": ["By their coarse meshes of k-points, the list's energies can be several meV off.", "The polarisation is averaged over about 0.1 eV, and is negative since it favours the minority spin.", "Spins are opposed in all of the Np–Pt pairs at 4.06 Å and in all at 5.12 Å. The pairs that O bridges at over 140° are Np–O–Pt at 4.06 Å (180°), all opposed.", "This is the lowest state found from 18 collinear starts. The list's distances and energies, per Pt or Np atom, are from rougher runs with fewer k-points, on one structure close to the final one. Some spins of a parallel start turned over by themselves, so there is no relaxed parallel state to compare with.", "The state that parallel spins led to gains 8.0 meV per Pt or Np atom on leaving the crystal's symmetry, under which the electrons share a degenerate level's orbitals equally. That comes from filling some of those orbitals rather than others, together with the distortion, and mostly from the filling if the atoms hardly move.", "A distortion to a lower symmetry strains the crystal by up to 0.3% and shifts atoms by up to 0.03 Å, which is averaged out in the structure that is given. Before that averaging, Np has 6 O (2 at 1.84, 2 at 2.10 and 2 at 2.17 Å); Pt has 4 O (2 at 1.90 and 2 at 1.95 Å).", "The majority spin has a gap of 0.46 eV, with the Fermi level within 0.05 eV of its lower edge. r²SCAN puts the filled 5f levels of neptunium too high and the empty ones too low, which can close a gap, and then makes its magnetic order and spin polarisation unreliable.", "Spin–orbit coupling takes the ground state's density of states at the Fermi level from 0.23 to 0.29 per eV per atom."]}}